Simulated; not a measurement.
{"formula": "Cs3Pu3SbSe8", "space_group": "R-3m", "property": "magnetic ground state among collinear orders", "method": {"name": "r²SCAN+rVV10", "program": "dft", "known_error": "On compounds of Ce, Yb and the actinides in our tests, it told rightly whether a magnet has a net moment or is an antiferromagnet in 29 of 41, and gave moments to 30 of 43 that have no magnetic order."}, "notes": ["The moments are spins alone, and a site's is that within a sphere whose radius is about 0.4 of its atom's shortest bond.", "A label such as Se1 counts that element's sites, in the structure's order.", "The values with spin–orbit coupling rest on a further run, with no atom moved and the spins started along c. All the others leave it out. A small change in an actinide's spin doesn't show that the coupling matters little.", "The polarisation is averaged over about 0.1 eV.", "A partly filled 5f shell has several states in r²SCAN, and a calculation can end in one that is up to 0.1 eV per atom above the lowest, with another gap and another ranking of the magnetic orders.", "The moments on plutonium are the spins alone, without the orbital moment, which opposes the spin and is usually as large or larger. The real moments on plutonium, and their order, may be quite different, or they may vanish. With five 5f electrons plutonium's real moment is about 1 μB at most, and with six it is zero, so a larger spin here doesn't mean a larger real moment.", "r²SCAN+rVV10 can give a metal moments that are too large, or that the real one lacks, and can choose the wrong order."], "caution": "Some of these results are doubtful; see the notes after them.", "values": {"magnetic_order": "ferromagnetic", "kind_of_order_is_decided_in_this_method": false, "net_moment_μB_per_formula_unit": 14.0, "magnetisation_T": 0.31, "site_moments_μB": {"Pu": 4.62, "Se1": -0.09, "Se2": -0.08}, "spin_polarisation_at_fermi_level_percent": 100, "whole_band_gap_of_the_insulating_spin_eV": 2.08, "with_spin_orbit": {"sizes_of_spin_moments_μB": {"Pu": 4.43}, "net_spin_moment_μB_per_formula_unit": 13.56}, "without_it_on_the_same_k_points": {"sizes_of_spin_moments_μB": {"Pu": 4.62}, "net_spin_moment_μB_per_formula_unit": 14.0}, "list_of_orders": [{"order": "spins opposed in none of the Pu–Pu pairs at 4.24 Å and all at 8.72 Å", "energy_meV_per_magnetic_atom": -0.1}, {"order": "parallel spins", "energy_meV_per_magnetic_atom": 0}, {"order": "spins opposed in 1/3 of the Pu–Pu pairs at 4.24 Å and 2/3 at 8.72 Å", "energy_meV_per_magnetic_atom": 27}, {"order": "spins opposed in 1/3 of the Pu–Pu pairs at 4.24 Å and 5/6 at 8.72 Å", "energy_meV_per_magnetic_atom": 30}]}, "structure": {"cell": {"a": 8.489, "c": 25.097}, "sites": [["Cs", "9d", 0.5, 0, 0.5], ["Pu", "9e", 0.5, 0, 0], ["Sb", "3a", 0, 0, 0], ["Se", "6c", 0, 0, 0.2709], ["Se", "18h", 0.167, 0.833, 0.6059]], "relaxed_in": "r²SCAN+rVV10", "starting_structure": "a calculated one from the Alexandria database"}, "ground_state": {"method": "r²SCAN+rVV10", "program": "dft", "energy_above_hull_meV_per_atom": 16}, "notes_on_the_results": {"notes": ["By their coarse meshes of k-points, the list's energies can be several meV off.", "The magnetic order is undecided, since the lowest states are too close to rank with confidence. One of them has opposed spins and no net moment, and the values are for another.", "No state is clearly lower than this one, of those found from six collinear starts. The list's distances and energies, per Pu, are from rougher runs with fewer k-points, on the structure relaxed from parallel spins. With the full k-points, and relaxed only where that promised a gain, the best other state lies 0.1 meV per Pu lower. That is so slight that parallel spins are shown by convention. The list leaves out further states, from +32 up.", "The ground state's Fermi level lies less than 0.1 eV below a gap of about 0.4 eV, with 1 hole between them for every 15 atoms. It is a half-metal, with its gap in the minority spin. r²SCAN puts the filled 5f levels of plutonium too high and the empty ones too low, which can close a gap, and then makes its magnetic order and spin polarisation unreliable."]}}